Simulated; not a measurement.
{"material": "amorphous Zn₇₂Sn₂₈ oxide", "family": "amorphous oxide semiconductors", "design": {"base": "Zn", "second": "Sn", "second_percent": 28, "third": null, "third_percent": 0, "fourth": null, "fourth_percent": 0}, "nominal_atomic_percent": {"O": 56.14, "Sn": 12.28, "Zn": 31.58}, "method": "The learned potential PET-MAD-S 1.6 cooled 6 melts of about 98 atoms (starting temperature 3000 to 3400 K) at 66 to 220 K/ps, with its pressure corrected to DFT's, to 45% of their starting temperature, and then to 300 K in a few ps. r²SCAN+rVV10 then relaxed each glass's atoms and volume at 0 K. Springs kept the hot anions from pairing. So fast a quench leaves more disorder than a real glass has, and the composition may really crystallise or unmix. VASP then calculated the cells in r²SCAN+rVV10 at one k-point, without spin. A cell counts as relaxed if no force is over 0.15 eV/Å. A learned potential proposes how the ions follow a strain or a field, and directions in which it slides are pinned. That can leave one cell's modulus a fifth too high. The moduli are Voigt's averages, an upper bound. Neighbours are counted within 1.32 times the cation's usual distance to its three nearest anions, and their means are over the cations. The mean bond length averages each kind of bond's median. The formation energy is from the elements' crystals and molecules, whose runs had their own cutoff and k-meshes, with no correction. The electrons' responses are plain r²SCAN's. ε∞ is from our DFT code, by perturbation theory on a 3×3×3 mesh, with the cells as VASP had relaxed them. The ions' part of κ is VASP's, with Born charges from a finite field at one k-point. The spectrum is VASP's, of independent electrons on a 3×3×3 mesh, with the empty bands raised by HSE06's shift. Tauc's line is fitted where α is 30,000 to 200,000 per cm, and no gap is given where it ends well below the cells' lowest transitions. The index is at 633 nm, from our DFT code's ε∞, with that spectrum's dispersion.", "check_against_measurements": {"summary": "Against measurements on dense films and bulk glasses of oxides and oxynitrides, this method's mean error, and its root-mean-square error in a change, were: density 1% low and 5% (45 cases); Young's modulus 18% low and 21% (29 cases); index 1% high and 3% (34 cases); dielectric constant κ 3% low and 37% (76 cases); Tauc gap 13% low and 23% (31 cases, and 1 with no value). Over amorphous materials of all sorts, they were 1% high and 2% for 50 bond lengths, and 1% high and 13% for 53 coordination numbers. No formation energy or thermal conductivity was compared. Those cases had ε∞ from VASP's finite field at one k-point, so the index and κ with our DFT code's ε∞ haven't been compared with measurements.", "properties": {"density": {"bar": "met", "least_change_taken_as_resolved": "12%"}, "Young's modulus": {"bar": "missed, with an error in a change of 21% (23% among films), against a bar of 11% and 64% for predicting no change", "least_change_taken_as_resolved": "26%"}, "refractive index": {"bar": "missed, with an error in a change of 4.1% among films, against a bar of 3.5% and 19% for predicting no change", "least_change_taken_as_resolved": "7%"}, "dielectric constant κ": {"bar": "missed, with an error in a change of 37% (45% among films), against a bar of 15% and 90% for predicting no change", "least_change_taken_as_resolved": "57%"}, "mean bond length": {"bar": "missed, with an error in a change of 2.7% among films, against a bar of 2% and 22% for predicting no change", "least_change_taken_as_resolved": "4%"}, "mean coordination number": {"bar": "missed, with an error in a change of 13% (15% among films), against a bar of 10% and 69% for predicting no change", "least_change_taken_as_resolved": "17%"}}}, "density_g_per_cm3": {"mean": 5.966, "standard_error": 0.037, "cells": 6}, "youngs_modulus_gpa": {"mean": 104.583, "standard_error": 2.323, "cells": 6}, "refractive_index": {"mean": 2.124, "standard_error": 0.006, "cells": 4}, "static_dielectric_constant": {"mean": 14.488, "standard_error": 0.817, "cells": 4}, "mean_coordination": {"mean": 4.694, "standard_error": 0.027, "cells": 6}, "mean_bond_length_angstrom": {"mean": 2.016, "standard_error": 0.001, "cells": 6}, "formation_energy_ev_per_atom": {"mean": -1.633, "standard_error": 0.006, "cells": 6}, "reuss_lower_bound_on_youngs_modulus_gpa": 96.262, "neighbours": {"O": {"Sn": {"number": 1.242, "median_distance_angstrom": 2.063}, "Zn": {"number": 2.427, "median_distance_angstrom": 1.992}}, "Sn": {"O": {"number": 5.694, "median_distance_angstrom": 2.063}}, "Zn": {"O": {"number": 4.306, "median_distance_angstrom": 1.992}}}, "notes_on_the_results": {"remarks": ["1 of the 6 melts showed Bragg peaks at first, and ended amorphous only when cooled again, faster.", "HSE06's highest filled and lowest empty levels at Γ, which may be a defect's, lie 2.33, 2.61, 2.28, 2.35 eV apart in the cells. It puts the six levels on each side of the gap 1.23 eV further apart, on average, than r²SCAN does.", "No Tauc gap is given, since the fitted line ends below the cells' lowest transitions.", "The cells' own indices are 2.141, 2.117, 2.122, 2.116, and those cells' mean density is 5.959 g/cm³."]}, "run_times": ["r²SCAN response to a field in our DFT code, 4 runs (98 atoms): 28 to 33 s each on one H100."]}